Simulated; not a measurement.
{"formula": "LiCl", "space_group": "Fm-3m", "property": "the electronic and static permittivities, Born charges and optical vibrations at Γ", "method": {"name": "the dielectric response, starting from the crystal as relaxed in PBE+D3", "program": "our DFT code", "run_in": "PBE+D3", "as_run": ["Our DFT code calculated the response to a field and the vibrations at Γ by perturbation theory in PBE+D3, for the relaxed crystal."], "by_quantity": ["birefringence: PBE+D3, of the electrons alone, at long wavelengths; in size", "refractive index: PBE+D3, of the electrons alone, at long wavelengths"], "in_general": "Perturbation theory gives the electronic permittivity and, except in most magnets, the Born charges. Where it can't take the ground state's functional, another stands in. Harmonic vibrations give the ions' part. Against measurements, r²SCAN's electronic permittivity was typically 5% off (HSE06's 2%), at worst 31% high or 66% low, and the top frequency 3%. Across 120 crystals, r²SCAN's static permittivity was typically 4% off below 20, and 21% above. Our DFT code gives the electrons' response and force constants. A repeat uses VASP. Our own scripts take slopes where runs give only forces or Berry phases, impose symmetry and sum rules, find the modes, and apply Gonze and Lee's formulas."}, "notes": ["Our DFT code calculated the response to a field and the vibrations at Γ by perturbation theory in PBE+D3, for the relaxed crystal."], "structure": {"cell": {"a": 5.036}, "sites": [["Li", "4a", 0, 0, 0], ["Cl", "4b", 0.5, 0.5, 0.5]], "relaxed_in": "PBE+D3", "starting_structure": "a measured one from the Crystallography Open Database"}, "values": {"electronic_permittivity": 3.03, "static_permittivity": 11.1, "refractive_index": 1.742, "birefringence": 0, "lowest_optical_vibration_at_Γ_in_cm⁻¹": 213, "highest_vibration_at_Γ_without_the_longitudinal_shift_in_cm⁻¹": 213, "highest_vibration_at_Γ_with_the_longitudinal_shift_in_cm⁻¹": 408}, "notes_on_the_results": {"notes": ["Electronic permittivity ε∞, with the ions held: 3.03. Well below the gap and above the vibrations, the mean gives a refractive index of 1.742.", "Born charges in e, as means over directions: Li +1.18, Cl −1.18.", "Static permittivity, with the ions free and the cell held: 11.1. The ions' part comes from the vibration at 213 cm⁻¹, whose kinetic energy is 84% Li and 16% Cl.", "Optical vibrations at Γ, without the longitudinal shift, in cm⁻¹: 213* (×3). Those marked * are infrared-active. With the field that a long polar wave brings, the highest frequency in any direction is 408 cm⁻¹."]}, "run_times": {"this_calculation": ["Our DFT code, PBE+D3 DFPT Γ-point phonons, permittivity and Born charges with their ground state (2 atoms, 7×7×7 k-mesh, 8×8×8 k-mesh for the field's response in a reduced basis): 5 s on 4 vCPUs (Intel Xeon)."]}}